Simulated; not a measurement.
{"formula": "SrCa4La", "space_group": "P4/mmm", "property": "electric field gradients and quadrupole couplings", "method": {"name": "r²SCAN", "program": "dft", "known_error": "In our tests on 74 crystals, none a known magnet or with a U, 83 quadrupole couplings lay typically 10% from the measured ones, but small ones can be far off, and in four salts with nearly degenerate d orbitals Fe's Mössbauer splittings were mostly 1.6 to 3 times too large."}, "notes": ["The gradients are for atoms at rest. Vzz is the tensor's principal value of largest size. A coupling is the size of eQVzz/h, for the isotope's tabulated quadrupole moment Q (Stone, IAEA, INDC(NDS)-0833, 2021). A site's number counts its element's sites in the structure's order.", "The gradients are those of the magnetic state, whose order, uneven filling of the orbitals or slight distortion can give a site a gradient or an asymmetry that the structure's symmetry forbids. Where it makes a site's atoms differ, the largest is given. An NQR line leaves out the hyperfine field of that order, which would split it.", "The remaining notes are on the crystal's structure and ground state.", "r²SCAN can give a metal moments that are too large, or that the real one lacks, and can choose the wrong order."], "caution": "Some of these results are doubtful; see the notes after them.", "structure": {"cell": {"a": 4.053, "c": 16.334}, "sites": [["Sr", "1a", 0, 0, 0], ["Ca", "2g", 0, 0, 0.345], ["Ca", "2h", 0.5, 0.5, 0.183], ["La", "1d", 0.5, 0.5, 0.5]], "relaxed_in": "r²SCAN", "starting_structure": "a calculated one from the Alexandria database"}, "values": {"sites": {"Sr": {"Vzz_1e21_V_per_m2": -2.19, "asymmetry": 0.0, "isotope": "87Sr", "quadrupole_coupling_size_MHz": 16.2, "highest_NQR_line_MHz": 2.69}, "Ca1": {"Vzz_1e21_V_per_m2": 0.41, "asymmetry": 0.0, "isotope": "43Ca", "quadrupole_coupling_size_MHz": 0.408, "highest_NQR_line_MHz": 0.088}, "Ca2": {"Vzz_1e21_V_per_m2": -0.03}, "La": {"Vzz_1e21_V_per_m2": 2.02, "asymmetry": 0.0, "Vzz_axis": "along c", "isotope": "139La", "quadrupole_coupling_size_MHz": 10.1, "highest_NQR_line_MHz": 2.16}}}, "ground_state": {"method": "r²SCAN", "program": "dft", "energy_above_hull_meV_per_atom": 44, "magnetic_order": "ferromagnetic"}, "notes_on_the_results": {"notes": ["At Sr, Ca1 and Ca2, a coarser mesh of k-points may change the gradient by up to a quarter, or by 0.04 × 10²¹ V/m² where it is small.", "At Ca2 the asymmetry comes out as 0.00, and 43Ca's coupling and highest NQR line as 0.034 and 0.007 MHz. Only Vzz is given as a value, and it shows only that the gradient is near zero, since in a metal so small a one may be mostly the k-mesh's noise."]}, "run_times": {"this_property": ["r²SCAN single point with electric field gradients, 2 runs (6 atoms, spin-polarised): 31 s (726 k-points) and 1.8 min (1,536 k-points) on 16 vCPUs (AMD EPYC)."]}}